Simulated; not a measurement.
{"material": "amorphous In₂Zn₂O₅ on GaN", "family": "amorphous insulators on GaN and silicon carbide", "design": {"channel": "GaN", "host": "Zn", "guest": "In", "share": 0.5, "nitrogen": 0}, "what": "one cell of amorphous In₂Zn₂O₅", "formula": "In28Zn28O70", "method": "Quenched from the melt with the learned potential PET-MAD, which also gave the vibrations, and relaxed with its cell in r²SCAN (our DFT code). The gap with vibrations is from one snapshot, so its difference from the gap at rest is noisy. A gap is at Γ. It passes over one filled level for every 20 anions, and up to as many empty ones that are spread over fewer than ten atoms. The optical permittivity is from r²SCAN in VASP.", "check_against_measurements": {"summary": "Barriers for holes were compared with 18 photoemission values from three groups, mostly of simple oxides on GaN. A change of insulator within one group's values was 0.63 eV off, against 1.03 eV for predicting no change, but among the metal oxides alone it was hardly better than predicting no change. Barriers for electrons failed the same check (1.6 eV off, no better than no change), and oxynitrides, the interface's own dipole and the other properties are unchecked.", "properties": {"barrier for holes": {"bar": "missed, with an error in a change of 0.63 eV, where 0.5 was allowed and predicting no change gives 1.03", "least_change_taken_as_resolved": "0.65 eV"}}, "failed": {"barrier for electrons": "an error in a change of 1.63 eV, against a bar of 0.50 and 1.60 for predicting no change"}}, "known_limit": "Against 12 measured cases on GaN and SiC, ten of this method's conduction edges were within about 0.8 eV, as often high as low. MgO's was about 3 eV too low, and that of an oxide of Al and Ti 1.5 eV too high. So a change in the barrier for electrons between insulators was no better than predicting none.", "caveats": ["By our own rule, a cell is partly crystallised if its cations' strongest Bragg peak is over half a perfect crystal's. Glassy ones have 0.15 to 0.4 of it, and some lie between.", "The hybrid's gaps of these glasses can miss those of real films by about 2 eV either way. Silica's is 9.9 eV against a measured 8.9 (Afanas'ev and Stesmans, 2000), and MgO's barriers on GaN are 2.3 eV for holes and 0.1 for electrons, against a measured 1.2 and 2.8 (Supardan and colleagues, 2019)."], "quench_ps": 13.8, "partly_crystallised": false, "density_g_cm3": 5.931, "optical_permittivity_zz": 4.307, "gap_ev": {"r2scan": 1.266, "hse06": 2.363, "dielectric_dependent_pbe0": 2.916, "dielectric_dependent_pbe0_with_vibrations": 2.676}, "cations": {"In": {"anions_around": 5.286, "median_bond_angstrom": 2.144}, "Zn": {"anions_around": 3.929, "median_bond_angstrom": 1.978}}, "largest_force_left_ev_angstrom": 0.019, "structure_from_learned_potential": {"lattice_angstrom": [[12.015, 0.0, 0.0], [0.0, 12.015, 0.0], [0.0, 0.0, 12.015]], "sites_fractional": [["In", 0.1967, 0.1362, 0.3574], ["O", 0.0617, 0.0545, 0.82], ["O", 0.3406, 0.4723, 0.8945], ["O", 0.6445, 0.2282, 0.8512], ["O", 0.9144, 0.3342, 0.585], ["In", 0.297, 0.5952, 0.2906], ["Zn", 0.5528, 0.2305, 0.4848], ["Zn", 0.5881, 0.7418, 0.9028], ["O", 0.4192, 0.4731, 0.2392], ["In", 0.5862, 0.4507, 0.281], ["Zn", 0.6882, 0.6846, 0.1589], ["O", 0.7568, 0.9271, 0.1085], ["O", 0.3329, 0.5269, 0.6686], ["In", 0.5857, 0.935, 0.1149], ["O", 0.4867, 0.8112, 0.8021], ["In", 0.9207, 0.1176, 0.9186], ["In", 0.1949, 0.4509, 0.7356], ["O", 0.5841, 0.0752, 0.4909], ["In", 0.3141, 0.7762, 0.8043], ["In", 0.9266, 0.0539, 0.4274], ["In", 0.5807, 0.8057, 0.6563], ["In", 0.0166, 0.7129, 0.7698], ["O", 0.0153, 0.896, 0.462], ["Zn", 0.4758, 0.0078, 0.591], ["Zn", 0.0441, 0.7871, 0.335], ["O", 0.8847, 0.0796, 0.6033], ["O", 0.5429, 0.0224, 0.967], ["In", 0.7933, 0.3264, 0.4544], ["Zn", 0.6519, 0.3235, 0.7232], ["O", 0.7274, 0.4749, 0.6997], ["In", 0.3706, 0.0192, 0.9752], ["O", 0.7311, 0.5489, 0.235], ["Zn", 0.7068, 0.291, 0.9804], ["O", 0.2468, 0.9707, 0.3613], ["O", 0.9391, 0.3974, 0.3583], ["O", 0.6484, 0.8061, 0.2745], ["O", 0.7036, 0.2396, 0.5892], ["Zn", 0.9555, 0.2735, 0.2469], ["In", 0.851, 0.8523, 0.9813], ["O", 0.0193, 0.7942, 0.9319], ["Zn", 0.0426, 0.3314, 0.4831], ["O", 0.3294, 0.7068, 0.9626], ["O", 0.4052, 0.087, 0.7014], ["Zn", 0.8675, 0.5509, 0.3434], ["In", 0.269, 0.8857, 0.2096], ["O", 0.1781, 0.6549, 0.7936], ["O", 0.2439, 0.2829, 0.7503], ["O", 0.41, 0.9144, 0.1111], ["O", 0.3554, 0.7346, 0.2247], ["O", 0.9225, 0.5685, 0.7914], ["O", 0.126, 0.6008, 0.1014], ["O", 0.9011, 0.7106, 0.3603], ["In", 0.6109, 0.9328, 0.3897], ["Zn", 0.2659, 0.0166, 0.7204], ["O", 0.8034, 0.1903, 0.0781], ["O", 0.9196, 0.9811, 0.2656], ["O", 0.6561, 0.3478, 0.1418], ["O", 0.1572, 0.4974, 0.3212], ["Zn", 0.7988, 0.4438, 0.1282], ["O", 0.9569, 0.3922, 0.1268], ["Zn", 0.3347, 0.3471, 0.2178], ["O", 0.9965, 0.6531, 0.582], ["Zn", 0.0556, 0.9907, 0.1713], ["In", 0.8191, 0.8393, 0.2624], ["Zn", 0.0987, 0.4594, 0.174], ["O", 0.584, 0.7551, 0.0625], ["Zn", 0.4247, 0.7408, 0.0816], ["Zn", 0.1091, 0.9409, 0.939], ["O", 0.2967, 0.1779, 0.9568], ["In", 0.9674, 0.376, 0.9438], ["O", 0.9677, 0.9903, 0.0322], ["O", 0.3026, 0.1977, 0.2403], ["O", 0.5542, 0.5037, 0.4462], ["O", 0.2248, 0.3673, 0.0975], ["O", 0.1596, 0.0087, 0.6098], ["O", 0.8618, 0.7307, 0.1179], ["O", 0.2944, 0.8033, 0.6296], ["Zn", 0.1549, 0.1876, 0.8401], ["O", 0.6067, 0.0478, 0.2496], ["In", 0.6596, 0.5726, 0.564], ["In", 0.9081, 0.5013, 0.6307], ["In", 0.6891, 0.1976, 0.2302], ["Zn", 0.3085, 0.3338, 0.9481], ["O", 0.4977, 0.3719, 0.6905], ["O", 0.7988, 0.9977, 0.8759], ["O", 0.8365, 0.1902, 0.3391], ["In", 0.193, 0.8787, 0.5042], ["Zn", 0.0256, 0.7215, 0.0892], ["O", 0.2016, 0.0047, 0.0799], ["In", 0.2124, 0.5788, 0.957], ["O", 0.7827, 0.9273, 0.4465], ["O", 0.8885, 0.2621, 0.8296], ["In", 0.1828, 0.1898, 0.0968], ["O", 0.1775, 0.7315, 0.4066], ["O", 0.7991, 0.5088, 0.4846], ["O", 0.657, 0.9658, 0.7006], ["In", 0.7577, 0.5671, 0.8493], ["Zn", 0.0122, 0.9994, 0.6732], ["O", 0.0984, 0.8316, 0.1926], ["In", 0.416, 0.4414, 0.5321], ["O", 0.3998, 0.2722, 0.5094], ["O", 0.732, 0.7298, 0.6013], ["Zn", 0.8619, 0.2206, 0.6816], ["O", 0.5019, 0.8685, 0.5139], ["O", 0.2629, 0.936, 0.861], ["Zn", 0.7204, 0.0625, 0.5828], ["O", 0.9346, 0.8516, 0.6942], ["Zn", 0.7887, 0.8848, 0.7562], ["Zn", 0.3844, 0.2443, 0.6766], ["Zn", 0.6436, 0.0654, 0.8502], ["O", 0.1101, 0.4493, 0.8851], ["In", 0.1354, 0.5818, 0.4816], ["O", 0.0648, 0.1772, 0.4536], ["O", 0.32, 0.5724, 0.4623], ["In", 0.4694, 0.5177, 0.7845], ["In", 0.8821, 0.7902, 0.5284], ["O", 0.103, 0.4476, 0.5835], ["O", 0.5897, 0.5785, 0.8874], ["O", 0.0678, 0.1542, 0.2235], ["Zn", 0.3689, 0.6748, 0.577], ["O", 0.7992, 0.4388, 0.9652], ["O", 0.6366, 0.3031, 0.3652], ["O", 0.7541, 0.7547, 0.8645], ["O", 0.0602, 0.2239, 0.9722], ["O", 0.5168, 0.6374, 0.6435], ["Zn", 0.8488, 0.0547, 0.1392]]}, "structure_after_r2scan": {"lattice_angstrom": [[11.974, 0.002, -0.062], [0.002, 11.913, 0.009], [-0.062, 0.009, 12.101]], "sites_fractional": [["In", 0.2003, 0.1415, 0.3565], ["O", 0.059, 0.0535, 0.8203], ["O", 0.3444, 0.4738, 0.8943], ["O", 0.6456, 0.2276, 0.8506], ["O", 0.9146, 0.3329, 0.5845], ["In", 0.2955, 0.5972, 0.2919], ["Zn", 0.5495, 0.231, 0.4817], ["Zn", 0.5873, 0.7401, 0.9037], ["O", 0.4198, 0.4782, 0.2378], ["In", 0.5862, 0.4525, 0.281], ["Zn", 0.6901, 0.6839, 0.1579], ["O", 0.7578, 0.928, 0.1096], ["O", 0.3316, 0.5271, 0.6679], ["In", 0.5866, 0.9348, 0.1153], ["O", 0.4866, 0.808, 0.8005], ["In", 0.9195, 0.1171, 0.9183], ["In", 0.1926, 0.455, 0.7368], ["O", 0.5829, 0.0744, 0.489], ["In", 0.3143, 0.7737, 0.8059], ["In", 0.9266, 0.0536, 0.4267], ["In", 0.5793, 0.8061, 0.6557], ["In", 0.0163, 0.7121, 0.7718], ["O", 0.0157, 0.8967, 0.4643], ["Zn", 0.4721, 0.0081, 0.5854], ["Zn", 0.0454, 0.7904, 0.3356], ["O", 0.8835, 0.0785, 0.6008], ["O", 0.5424, 0.0208, 0.9664], ["In", 0.7925, 0.3257, 0.4541], ["Zn", 0.6523, 0.3222, 0.7223], ["O", 0.7279, 0.4747, 0.6987], ["In", 0.3696, 0.0184, 0.9769], ["O", 0.7322, 0.5476, 0.235], ["Zn", 0.7029, 0.2911, 0.9819], ["O", 0.2476, 0.9734, 0.363], ["O", 0.9379, 0.3973, 0.3598], ["O", 0.6476, 0.8052, 0.2731], ["O", 0.7021, 0.2403, 0.5877], ["Zn", 0.9565, 0.274, 0.2491], ["In", 0.8502, 0.8513, 0.9834], ["O", 0.0186, 0.7928, 0.9329], ["Zn", 0.0436, 0.3294, 0.4861], ["O", 0.3296, 0.7076, 0.9648], ["O", 0.4055, 0.0862, 0.6975], ["Zn", 0.8682, 0.5511, 0.3447], ["In", 0.2707, 0.8885, 0.2122], ["O", 0.178, 0.6526, 0.7956], ["O", 0.2423, 0.2846, 0.7526], ["O", 0.4111, 0.9162, 0.1139], ["O", 0.3564, 0.7363, 0.2268], ["O", 0.9239, 0.5653, 0.7923], ["O", 0.1296, 0.6015, 0.1033], ["O", 0.9031, 0.7107, 0.3614], ["In", 0.6106, 0.9316, 0.3889], ["Zn", 0.2676, 0.0136, 0.7221], ["O", 0.8015, 0.191, 0.0787], ["O", 0.9234, 0.9817, 0.2653], ["O", 0.6527, 0.3484, 0.1401], ["O", 0.1557, 0.4983, 0.3219], ["Zn", 0.7983, 0.4429, 0.1277], ["O", 0.9568, 0.3923, 0.1274], ["Zn", 0.3371, 0.3503, 0.2132], ["O", 0.9965, 0.652, 0.5834], ["Zn", 0.0575, 0.9924, 0.1709], ["In", 0.8192, 0.8403, 0.2641], ["Zn", 0.0982, 0.4594, 0.1752], ["O", 0.5841, 0.7542, 0.0618], ["Zn", 0.4244, 0.7413, 0.0845], ["Zn", 0.1091, 0.9395, 0.9399], ["O", 0.2959, 0.1771, 0.9557], ["In", 0.9675, 0.3766, 0.9452], ["O", 0.9677, 0.9902, 0.0329], ["O", 0.3057, 0.1998, 0.2387], ["O", 0.5535, 0.5016, 0.4457], ["O", 0.2256, 0.37, 0.095], ["O", 0.1601, 0.0112, 0.6115], ["O", 0.8628, 0.73, 0.12], ["O", 0.2937, 0.8053, 0.6324], ["Zn", 0.1523, 0.1868, 0.8395], ["O", 0.6055, 0.0478, 0.2494], ["In", 0.6591, 0.5724, 0.563], ["In", 0.9075, 0.5005, 0.6311], ["In", 0.6878, 0.198, 0.2294], ["Zn", 0.3042, 0.3333, 0.9398], ["O", 0.497, 0.37, 0.6878], ["O", 0.798, 0.9961, 0.8761], ["O", 0.8359, 0.1898, 0.339], ["In", 0.1936, 0.8818, 0.5055], ["Zn", 0.0275, 0.722, 0.091], ["O", 0.2023, 0.0054, 0.0804], ["In", 0.2158, 0.5758, 0.9613], ["O", 0.7842, 0.9241, 0.4402], ["O", 0.8904, 0.2629, 0.8279], ["In", 0.1842, 0.192, 0.0955], ["O", 0.178, 0.7334, 0.4094], ["O", 0.7984, 0.5088, 0.4847], ["O", 0.6566, 0.9657, 0.7003], ["In", 0.7585, 0.5657, 0.8485], ["Zn", 0.0128, 0.999, 0.673], ["O", 0.1007, 0.8321, 0.1944], ["In", 0.4146, 0.4415, 0.5314], ["O", 0.3949, 0.2708, 0.5069], ["O", 0.7317, 0.7313, 0.6009], ["Zn", 0.8655, 0.219, 0.6817], ["O", 0.5001, 0.8667, 0.5117], ["O", 0.2625, 0.9344, 0.8624], ["Zn", 0.717, 0.0669, 0.5859], ["O", 0.9349, 0.8504, 0.6943], ["Zn", 0.7896, 0.8838, 0.7561], ["Zn", 0.3804, 0.2444, 0.6749], ["Zn", 0.642, 0.0633, 0.85], ["O", 0.1129, 0.4463, 0.8879], ["In", 0.1338, 0.5817, 0.4808], ["O", 0.0669, 0.1764, 0.452], ["O", 0.3197, 0.5733, 0.4622], ["In", 0.4697, 0.5165, 0.782], ["In", 0.8828, 0.7892, 0.5283], ["O", 0.104, 0.4472, 0.5836], ["O", 0.5907, 0.5758, 0.8854], ["O", 0.0712, 0.1577, 0.2231], ["Zn", 0.3675, 0.6764, 0.5771], ["O", 0.7992, 0.4383, 0.9659], ["O", 0.6356, 0.3025, 0.3637], ["O", 0.7547, 0.7532, 0.8651], ["O", 0.0593, 0.223, 0.9724], ["O", 0.5167, 0.6366, 0.6418], ["Zn", 0.8513, 0.0561, 0.14]]}, "run_times": ["r²SCAN and HSE06 on the channel's crystal in our DFT code (4 atoms): 11 s on 16 vCPUs (Intel Xeon).", "melt, quench and vibrations of the glass with PET-MAD, 6 runs (126 atoms): 2,170 to 3,081 s each on 4 vCPUs (AMD EPYC).", "r²SCAN relaxation of the glass in our DFT code, 6 runs (126 atoms): 197 to 872 s each on 16 vCPUs (AMD EPYC).", "levels of the glass in our DFT code, once with HSE06 and twice with dielectric-dependent PBE0, 6 runs (126 atoms): 428 to 896 s each on 16 vCPUs (AMD EPYC, Intel Xeon).", "melt and quench of the insulator on the channel with PET-MAD, 10 runs (312 atoms): 725 to 1,678 s each on 16 vCPUs (AMD EPYC, Intel Xeon).", "r²SCAN relaxation of the stack in our DFT code, 10 runs (402 atoms): 415 to 850 s each on 16 vCPUs (AMD EPYC, Intel Xeon)."]}